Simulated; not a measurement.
{"series": "F atoms in place of O in amorphous In–Ga oxide (In:Ga = 1:2)", "what_changes": "the site, named by the metals about the O that was taken out", "about": "These values are gathered from the members' own records, and the series may have further members that aren't given here. A pair of members is compared in the methods that have both. The methods disagree on it if two put it in opposite orders, each by more than any stated margin, and it's otherwise too close to tell if one is within that margin. Signs are counted likewise. A percentage is null where the mean size is within the margin. Agreement between methods doesn't show that they're right.", "quantities": [{"quantity": "the level (+1/−1) from the conduction edge, in eV", "methods_and_checks": ["Plane-wave PAW DFT in our DFT code, in periodic amorphous cells of about 72 metal atoms that a learned potential quenched and r²SCAN relaxed. r²SCAN found the structures, and the hybrids are single points there. DD-PBE0 has 1/ε∞ of exact exchange, and HISS is a double range-separated hybrid. Each site is an O that was chosen at random, apart from its cell's others. \"HSE06, relaxed\" is no single point, but has each structure converged again in HSE06. At each charge DFT relaxed starting structures about the site. Where a first round of those gave a form of the wanted sort, with an even number of electrons, a learned potential proposed more. The lowest form of that sort was taken, which needn't be the lowest in the cell. Where hops were searched, it then settled, step by step, into any lower minimum that it reaches with its charge kept, either over less than 0.2 eV or, if that minimum is no hop away, by a way no higher than its lowest hop. The film wasn't annealed about it. At +1 it's the ion F⁻ at the chosen O's site, or within 2.5 Å of it. At −1, r²SCAN searched for a form that traps two further electrons on metals, of which one lies within 4.2 Å of that site or of the ion. Where there is none, or the level (+1/−1) lies over the conduction edge, it's a shallow donor as far as this search shows, and any such trap is at most metastable. Its starts had the ion at or beside its site, so that form and level are for an ion that has had no time to diffuse away. Parting into a neutral vacancy and a distant ion is often lower, and is estimated apart, where both were calculated. That adds the vacancy's formation energy to that of the added ion that is its cell's lowest in r²SCAN, with no interaction or barrier. Charge 0 wasn't searched, since all three traps of one electron that we tested gave it to the band in a larger cell. A formation energy has the Fermi level at the same method's conduction edge, counts F from ½F₂ and O from ½O₂ at rest, and has Kumagai and Oba's correction for a charge's images. A level (q/q′) is the Fermi level at which those charges' lowest forms tie. Unless they say otherwise, levels are counted from the same method's conduction edge in the perfect cell, with its atoms at rest, so a positive one is in the band. The valence edge is that cell's highest filled level, and a level under it means that the holes would rather be in the band. Two charges' forms may lie at different places, and what is calculated from both then includes the energy of that move. A site that has no such form, as one that traps nothing, has no value. At 30 sites of ten such defects in three compositions, r²SCAN's search was repeated with up to twice the starts and other random shakes. Of their 55 forms, 51 kept their energy within 0.05 eV. The other four differed by 0.3 to 0.5 eV (20 to 35% of r²SCAN's mean gap), two each way, so a search can miss a lower form. The two that fell were among the five traps beside F or Cl, so the level (+1/−1) may well be too high, there by 0.15 eV. In cells four times as large, relaxed again in r²SCAN at the lower cutoff and with no new search, 55 formation energies moved by 0.13 eV, and 39 levels by 0.12 (root mean squares; both about 9% of that gap). Those of charged added O, of two holes and of two trapped electrons moved by up to 0.5. At the same structures, 16 r²SCAN levels differed in VASP by 0.04 eV, and 47 formation energies by 0.08 (root mean squares; 3 and 6% of that gap). From each method's conduction edge, 27 two-electron levels of added O, and of N, F or Cl in an O's place, lay on average 0.60 eV higher in r²SCAN than in the RPA with G₀W₀'s edge, and 0.42 higher in HSE06 (20 and 14% of G₀W₀'s gap). DD-PBE0's and HISS's differed from the RPA's by 2 and 4% of it (root mean squares). No energy or level of this defect in an amorphous film was compared with a measurement, so those and their trends with composition are unchecked. In crystals, the enthalpies of making ZnF₂ and GaF₃ from their metals' oxides and F₂, with O₂ given off, were compared with measured ones, at 298 K and with r²SCAN's harmonic modes. HSE06's were 2.5% off (0.05 eV for each F; a root mean square), within our bar of 0.2 eV, r²SCAN's and DD-PBE0's 3%, and HISS's 6%. In crystalline In₂O₃ and ZnO, r²SCAN's search found no form that traps further electrons. That agrees with measured films of In₂O₃ and (Mg,Zn)O, in which F is a shallow donor, though most of their F gives no carrier. HSE06's gap of amorphous InGaZnO₄ is 21% under measured ones, and DD-PBE0's and HISS's are 8 to 9% over."], "members": [{"member": "cell 1, site 140 (In2Ga)", "note": "Its defect led to a lower form of the cell.", "r²SCAN": 1.12, "HSE06": 0.86, "DD-PBE0": 0.42, "HISS": 0.44, "HSE06, relaxed": 0.79}, {"member": "cell 1, site 165 (InGa2)", "note": "r²SCAN found no trap at it."}, {"member": "cell 2, site 164 (In2Ga)", "r²SCAN": 0.44, "DD-PBE0": -0.18, "HISS": -0.07, "HSE06, relaxed": 0.21}, {"member": "cell 2, site 166 (Ga4)", "r²SCAN": 0.75, "HSE06": 0.57, "DD-PBE0": 0.15, "HISS": 0.29, "HSE06, relaxed": 0.53}, {"member": "cell 3, site 164 (InGa2)", "r²SCAN": 1.12, "HSE06": 0.94, "DD-PBE0": 0.52, "HISS": 0.65, "HSE06, relaxed": 0.9}, {"member": "cell 3, site 99 (Ga3)", "note": "One of its forms is shallow in r²SCAN.", "HSE06": 0.81, "DD-PBE0": 0.39, "HISS": 0.48}, {"member": "cell 4, site 120 (Ga3)", "note": "A form of it settled lower while its hops were searched.", "r²SCAN": 0.88, "HSE06": 0.65, "DD-PBE0": 0.24, "HISS": 0.4, "HSE06, relaxed": 0.62}, {"member": "cell 4, site 93 (InGa3)", "r²SCAN": 0.78, "HSE06": 0.58, "DD-PBE0": 0.16, "HISS": 0.27}, {"member": "cell 5, site 73 (In2Ga)", "note": "A form of it settled lower while its hops were searched.", "r²SCAN": 0.53, "HSE06": 0.2, "HISS": -0.24, "HSE06, relaxed": 0.16}, {"member": "cell 5, site 87 (In2Ga2)", "note": "A form of it settled lower while its hops were searched.", "r²SCAN": 1.12, "HSE06": 0.88, "DD-PBE0": 0.45, "HISS": 0.56, "HSE06, relaxed": 0.84}, {"member": "cell 6, site 160 (InGa3)", "note": "One of its forms is shallow in r²SCAN.", "HSE06": 0.98, "DD-PBE0": 0.6, "HISS": 0.88, "HSE06, relaxed": 0.93}, {"member": "cell 6, site 92 (Ga2)", "note": "A form of it settled lower while its hops were searched.", "r²SCAN": 0.33, "HSE06": 0.15, "DD-PBE0": -0.27, "HISS": -0.19, "HSE06, relaxed": 0.11}, {"member": "cell 7, site 105 (Ga3)", "r²SCAN": 1.19, "HSE06": 0.98, "HISS": 0.64, "HSE06, relaxed": 0.93}, {"member": "cell 7, site 131 (InGa2)", "note": "Its charges' forms lie 3.2 Å apart.", "HSE06": 0.36, "DD-PBE0": -0.06, "HISS": 0.05}, {"member": "cell 8, site 115 (In2Ga)", "note": "One of its forms is shallow in r²SCAN.", "HSE06": 0.27, "DD-PBE0": -0.16, "HISS": -0.08}, {"member": "cell 8, site 95 (In2Ga)", "r²SCAN": 0.59, "HSE06": 0.44, "DD-PBE0": 0.04, "HISS": 0.23, "HSE06, relaxed": 0.4}]}, {"quantity": "the formation energy at charge +1, in eV", "methods_and_checks": ["Plane-wave PAW DFT in our DFT code, in periodic amorphous cells of about 72 metal atoms that a learned potential quenched and r²SCAN relaxed. r²SCAN found the structures, and the hybrids are single points there. DD-PBE0 has 1/ε∞ of exact exchange, and HISS is a double range-separated hybrid. Each site is an O that was chosen at random, apart from its cell's others. \"HSE06, relaxed\" is no single point, but has each structure converged again in HSE06. At each charge DFT relaxed starting structures about the site. Where a first round of those gave a form of the wanted sort, with an even number of electrons, a learned potential proposed more. The lowest form of that sort was taken, which needn't be the lowest in the cell. Where hops were searched, it then settled, step by step, into any lower minimum that it reaches with its charge kept, either over less than 0.2 eV or, if that minimum is no hop away, by a way no higher than its lowest hop. The film wasn't annealed about it. At +1 it's the ion F⁻ at the chosen O's site, or within 2.5 Å of it. At −1, r²SCAN searched for a form that traps two further electrons on metals, of which one lies within 4.2 Å of that site or of the ion. Where there is none, or the level (+1/−1) lies over the conduction edge, it's a shallow donor as far as this search shows, and any such trap is at most metastable. Its starts had the ion at or beside its site, so that form and level are for an ion that has had no time to diffuse away. Parting into a neutral vacancy and a distant ion is often lower, and is estimated apart, where both were calculated. That adds the vacancy's formation energy to that of the added ion that is its cell's lowest in r²SCAN, with no interaction or barrier. Charge 0 wasn't searched, since all three traps of one electron that we tested gave it to the band in a larger cell. A formation energy has the Fermi level at the same method's conduction edge, counts F from ½F₂ and O from ½O₂ at rest, and has Kumagai and Oba's correction for a charge's images. A level (q/q′) is the Fermi level at which those charges' lowest forms tie. Unless they say otherwise, levels are counted from the same method's conduction edge in the perfect cell, with its atoms at rest, so a positive one is in the band. The valence edge is that cell's highest filled level, and a level under it means that the holes would rather be in the band. Two charges' forms may lie at different places, and what is calculated from both then includes the energy of that move. A site that has no such form, as one that traps nothing, has no value. At 30 sites of ten such defects in three compositions, r²SCAN's search was repeated with up to twice the starts and other random shakes. Of their 55 forms, 51 kept their energy within 0.05 eV. The other four differed by 0.3 to 0.5 eV (20 to 35% of r²SCAN's mean gap), two each way, so a search can miss a lower form. The two that fell were among the five traps beside F or Cl, so the level (+1/−1) may well be too high, there by 0.15 eV. In cells four times as large, relaxed again in r²SCAN at the lower cutoff and with no new search, 55 formation energies moved by 0.13 eV, and 39 levels by 0.12 (root mean squares; both about 9% of that gap). Those of charged added O, of two holes and of two trapped electrons moved by up to 0.5. At the same structures, 16 r²SCAN levels differed in VASP by 0.04 eV, and 47 formation energies by 0.08 (root mean squares; 3 and 6% of that gap). From each method's conduction edge, 27 two-electron levels of added O, and of N, F or Cl in an O's place, lay on average 0.60 eV higher in r²SCAN than in the RPA with G₀W₀'s edge, and 0.42 higher in HSE06 (20 and 14% of G₀W₀'s gap). DD-PBE0's and HISS's differed from the RPA's by 2 and 4% of it (root mean squares). No energy or level of this defect in an amorphous film was compared with a measurement, so those and their trends with composition are unchecked. In crystals, the enthalpies of making ZnF₂ and GaF₃ from their metals' oxides and F₂, with O₂ given off, were compared with measured ones, at 298 K and with r²SCAN's harmonic modes. HSE06's were 2.5% off (0.05 eV for each F; a root mean square), within our bar of 0.2 eV, r²SCAN's and DD-PBE0's 3%, and HISS's 6%. In crystalline In₂O₃ and ZnO, r²SCAN's search found no form that traps further electrons. That agrees with measured films of In₂O₃ and (Mg,Zn)O, in which F is a shallow donor, though most of their F gives no carrier. HSE06's gap of amorphous InGaZnO₄ is 21% under measured ones, and DD-PBE0's and HISS's are 8 to 9% over."], "members": [{"member": "cell 1, site 140 (In2Ga)", "note": "Its defect led to a lower form of the cell.", "r²SCAN": -1.42, "HSE06": -1.18, "DD-PBE0": -0.77, "HISS": -0.91, "HSE06, relaxed": -1.09}, {"member": "cell 1, site 165 (InGa2)", "note": "r²SCAN found no trap for further electrons at it.", "r²SCAN": -0.5, "HSE06": -0.27, "DD-PBE0": 0.15, "HISS": 0.09, "HSE06, relaxed": -0.24}, {"member": "cell 2, site 164 (In2Ga)", "note": "Its own metals are InGa.", "HSE06": -0.33, "DD-PBE0": 0.1, "HISS": 0.03, "HSE06, relaxed": -0.3}, {"member": "cell 2, site 166 (Ga4)", "note": "Its own metals are Ga3.", "r²SCAN": -0.59, "HSE06": -0.34, "DD-PBE0": 0.08, "HISS": 0.0, "HSE06, relaxed": -0.31}, {"member": "cell 3, site 164 (InGa2)", "note": "Its own metals are InGa.", "r²SCAN": -1.45, "HSE06": -1.26, "DD-PBE0": -0.85, "HISS": -0.95, "HSE06, relaxed": -1.22}, {"member": "cell 3, site 99 (Ga3)", "note": "Its own metals are Ga2.", "r²SCAN": -0.64, "HSE06": -0.44, "DD-PBE0": -0.02, "HISS": -0.03, "HSE06, relaxed": -0.42}, {"member": "cell 4, site 120 (Ga3)", "note": "Its own metals are Ga2. A form of it settled lower while its hops were searched.", "r²SCAN": -0.43, "HSE06": -0.18, "DD-PBE0": 0.24, "HISS": 0.14, "HSE06, relaxed": -0.14}, {"member": "cell 4, site 93 (InGa3)", "note": "Its own metals are InGa2. ", "r²SCAN": -1.07, "HSE06": -0.78, "DD-PBE0": -0.34, "HSE06, relaxed": -0.74}, {"member": "cell 5, site 73 (In2Ga)", "note": "Its own metals are Ga2. A form of it settled lower while its hops were searched.", "r²SCAN": -0.94, "HSE06": -0.48, "DD-PBE0": 0.0, "HISS": 0.21, "HSE06, relaxed": -0.43}, {"member": "cell 5, site 87 (In2Ga2)", "note": "Its own metals are In2Ga. A form of it settled lower while its hops were searched.", "r²SCAN": -1.19, "HSE06": -0.85, "DD-PBE0": -0.42, "HISS": -0.41, "HSE06, relaxed": -0.81}, {"member": "cell 6, site 160 (InGa3)", "note": "Its own metals are Ga3.", "r²SCAN": -0.19, "HSE06": 0.06, "DD-PBE0": 0.49, "HISS": 0.49, "HSE06, relaxed": 0.09}, {"member": "cell 6, site 92 (Ga2)", "note": "Its own metals are InGa2. A form of it settled lower while its hops were searched.", "r²SCAN": -1.03, "HSE06": -0.83, "DD-PBE0": -0.42, "HISS": -0.43, "HSE06, relaxed": -0.79}, {"member": "cell 7, site 105 (Ga3)", "note": "Its own metals are Ga.", "r²SCAN": -0.95, "HSE06": -0.71, "DD-PBE0": -0.28, "HISS": -0.29, "HSE06, relaxed": -0.67}, {"member": "cell 7, site 131 (InGa2)", "note": "Its own metals are InGa.", "r²SCAN": -0.43, "HSE06": -0.18, "HSE06, relaxed": -0.14}, {"member": "cell 8, site 115 (In2Ga)", "r²SCAN": -0.83, "HSE06": -0.55, "DD-PBE0": -0.1, "HISS": -0.09, "HSE06, relaxed": -0.53}, {"member": "cell 8, site 95 (In2Ga)", "note": "Its own metals are Ga.", "r²SCAN": -1.0, "HSE06": -0.84, "DD-PBE0": -0.42, "HISS": -0.47, "HSE06, relaxed": -0.79}]}, {"quantity": "the formation energy at charge −1, in eV", "methods_and_checks": ["Plane-wave PAW DFT in our DFT code, in periodic amorphous cells of about 72 metal atoms that a learned potential quenched and r²SCAN relaxed. r²SCAN found the structures, and the hybrids are single points there. DD-PBE0 has 1/ε∞ of exact exchange, and HISS is a double range-separated hybrid. Each site is an O that was chosen at random, apart from its cell's others. \"HSE06, relaxed\" is no single point, but has each structure converged again in HSE06. At each charge DFT relaxed starting structures about the site. Where a first round of those gave a form of the wanted sort, with an even number of electrons, a learned potential proposed more. The lowest form of that sort was taken, which needn't be the lowest in the cell. Where hops were searched, it then settled, step by step, into any lower minimum that it reaches with its charge kept, either over less than 0.2 eV or, if that minimum is no hop away, by a way no higher than its lowest hop. The film wasn't annealed about it. At +1 it's the ion F⁻ at the chosen O's site, or within 2.5 Å of it. At −1, r²SCAN searched for a form that traps two further electrons on metals, of which one lies within 4.2 Å of that site or of the ion. Where there is none, or the level (+1/−1) lies over the conduction edge, it's a shallow donor as far as this search shows, and any such trap is at most metastable. Its starts had the ion at or beside its site, so that form and level are for an ion that has had no time to diffuse away. Parting into a neutral vacancy and a distant ion is often lower, and is estimated apart, where both were calculated. That adds the vacancy's formation energy to that of the added ion that is its cell's lowest in r²SCAN, with no interaction or barrier. Charge 0 wasn't searched, since all three traps of one electron that we tested gave it to the band in a larger cell. A formation energy has the Fermi level at the same method's conduction edge, counts F from ½F₂ and O from ½O₂ at rest, and has Kumagai and Oba's correction for a charge's images. A level (q/q′) is the Fermi level at which those charges' lowest forms tie. Unless they say otherwise, levels are counted from the same method's conduction edge in the perfect cell, with its atoms at rest, so a positive one is in the band. The valence edge is that cell's highest filled level, and a level under it means that the holes would rather be in the band. Two charges' forms may lie at different places, and what is calculated from both then includes the energy of that move. A site that has no such form, as one that traps nothing, has no value. At 30 sites of ten such defects in three compositions, r²SCAN's search was repeated with up to twice the starts and other random shakes. Of their 55 forms, 51 kept their energy within 0.05 eV. The other four differed by 0.3 to 0.5 eV (20 to 35% of r²SCAN's mean gap), two each way, so a search can miss a lower form. The two that fell were among the five traps beside F or Cl, so the level (+1/−1) may well be too high, there by 0.15 eV. In cells four times as large, relaxed again in r²SCAN at the lower cutoff and with no new search, 55 formation energies moved by 0.13 eV, and 39 levels by 0.12 (root mean squares; both about 9% of that gap). Those of charged added O, of two holes and of two trapped electrons moved by up to 0.5. At the same structures, 16 r²SCAN levels differed in VASP by 0.04 eV, and 47 formation energies by 0.08 (root mean squares; 3 and 6% of that gap). From each method's conduction edge, 27 two-electron levels of added O, and of N, F or Cl in an O's place, lay on average 0.60 eV higher in r²SCAN than in the RPA with G₀W₀'s edge, and 0.42 higher in HSE06 (20 and 14% of G₀W₀'s gap). DD-PBE0's and HISS's differed from the RPA's by 2 and 4% of it (root mean squares). No energy or level of this defect in an amorphous film was compared with a measurement, so those and their trends with composition are unchecked. In crystals, the enthalpies of making ZnF₂ and GaF₃ from their metals' oxides and F₂, with O₂ given off, were compared with measured ones, at 298 K and with r²SCAN's harmonic modes. HSE06's were 2.5% off (0.05 eV for each F; a root mean square), within our bar of 0.2 eV, r²SCAN's and DD-PBE0's 3%, and HISS's 6%. In crystalline In₂O₃ and ZnO, r²SCAN's search found no form that traps further electrons. That agrees with measured films of In₂O₃ and (Mg,Zn)O, in which F is a shallow donor, though most of their F gives no carrier. HSE06's gap of amorphous InGaZnO₄ is 21% under measured ones, and DD-PBE0's and HISS's are 8 to 9% over."], "members": [{"member": "cell 1, site 140 (In2Ga)", "note": "Its defect led to a lower form of the cell.", "r²SCAN": 0.81, "DD-PBE0": 0.06, "HISS": -0.04, "HSE06, relaxed": 0.49}, {"member": "cell 2, site 164 (In2Ga)", "r²SCAN": 0.35, "HSE06": 0.17, "DD-PBE0": -0.26, "HISS": -0.11, "HSE06, relaxed": 0.13}, {"member": "cell 2, site 166 (Ga4)", "r²SCAN": 0.91, "HSE06": 0.81, "DD-PBE0": 0.39, "HISS": 0.59, "HSE06, relaxed": 0.76}, {"member": "cell 3, site 164 (InGa2)", "note": "Its own metals are InGa.", "r²SCAN": 0.78, "HSE06": 0.62, "DD-PBE0": 0.19, "HISS": 0.35, "HSE06, relaxed": 0.59}, {"member": "cell 3, site 99 (Ga3)", "note": "Its own metals are Ga. One of its forms is shallow in r²SCAN.", "HSE06": 1.17, "DD-PBE0": 0.76, "HISS": 0.94}, {"member": "cell 4, site 120 (Ga3)", "note": "Its own metals are Ga2.", "r²SCAN": 1.32, "HSE06": 1.13, "DD-PBE0": 0.72, "HISS": 0.94, "HSE06, relaxed": 1.09}, {"member": "cell 4, site 93 (InGa3)", "note": "Its own metals are Ga2. ", "r²SCAN": 0.49, "HSE06": 0.39, "DD-PBE0": -0.01, "HISS": 0.22, "HSE06, relaxed": 0.34}, {"member": "cell 5, site 73 (In2Ga)", "note": "Its own metals are InGa.", "r²SCAN": 0.12, "HSE06": -0.08, "DD-PBE0": -0.49, "HISS": -0.27, "HSE06, relaxed": -0.11}, {"member": "cell 5, site 87 (In2Ga2)", "note": "Its own metals are In2Ga.", "r²SCAN": 1.05, "HSE06": 0.91, "DD-PBE0": 0.49, "HISS": 0.71, "HSE06, relaxed": 0.87}, {"member": "cell 6, site 160 (InGa3)", "note": "Its own metals are Ga2. One of its forms is shallow in r²SCAN.", "HSE06": 2.01, "DD-PBE0": 1.7, "HISS": 2.26, "HSE06, relaxed": 1.94}, {"member": "cell 6, site 92 (Ga2)", "note": "Its own metals are InGa2.", "r²SCAN": -0.37, "HSE06": -0.53, "DD-PBE0": -0.96, "HISS": -0.81, "HSE06, relaxed": -0.56}, {"member": "cell 7, site 105 (Ga3)", "note": "Its own metals are Ga2.", "HSE06": 1.25, "DD-PBE0": 0.81, "HISS": 1.0, "HSE06, relaxed": 1.2}, {"member": "cell 7, site 131 (InGa2)", "note": "Its own metals are In2Ga.", "r²SCAN": 0.64, "DD-PBE0": 0.13, "HISS": 0.35, "HSE06, relaxed": 0.5}, {"member": "cell 8, site 115 (In2Ga)", "note": "One of its forms is shallow in r²SCAN.", "HSE06": 0.0, "DD-PBE0": -0.42, "HSE06, relaxed": -0.03}, {"member": "cell 8, site 95 (In2Ga)", "note": "Its own metals are InGa.", "r²SCAN": 0.17, "HSE06": 0.04, "DD-PBE0": -0.35, "HISS": -0.01, "HSE06, relaxed": 0.01}]}, {"quantity": "the barrier of the lowest hop found at charge +1 (F moves to another place), in eV", "methods_and_checks": ["Plane-wave PAW DFT in our DFT code, in periodic amorphous cells of about 72 metal atoms that a learned potential quenched and r²SCAN relaxed. r²SCAN found the structures, and the hybrids are single points there. DD-PBE0 has 1/ε∞ of exact exchange, and HISS is a double range-separated hybrid. Each site is an O that was chosen at random, apart from its cell's others. \"HSE06, relaxed\" is no single point, but has each structure converged again in HSE06. At each charge DFT relaxed starting structures about the site. Where a first round of those gave a form of the wanted sort, with an even number of electrons, a learned potential proposed more. The lowest form of that sort was taken, which needn't be the lowest in the cell. Where hops were searched, it then settled, step by step, into any lower minimum that it reaches with its charge kept, either over less than 0.2 eV or, if that minimum is no hop away, by a way no higher than its lowest hop. The film wasn't annealed about it. At +1 it's the ion F⁻ at the chosen O's site, or within 2.5 Å of it. At −1, r²SCAN searched for a form that traps two further electrons on metals, of which one lies within 4.2 Å of that site or of the ion. Where there is none, or the level (+1/−1) lies over the conduction edge, it's a shallow donor as far as this search shows, and any such trap is at most metastable. Its starts had the ion at or beside its site, so that form and level are for an ion that has had no time to diffuse away. Parting into a neutral vacancy and a distant ion is often lower, and is estimated apart, where both were calculated. That adds the vacancy's formation energy to that of the added ion that is its cell's lowest in r²SCAN, with no interaction or barrier. Charge 0 wasn't searched, since all three traps of one electron that we tested gave it to the band in a larger cell. A hop moves the defect by over 1.5 Å, or changes which anions are bonded to each other. It keeps its charge all the way, and in r²SCAN has a barrier back of at least 0.15 eV. Ways on which the charge leaves for a band weren't aimed at, and don't count. A move of under 2.5 Å counts only if the ion both loses a metal and gains one. Changing places with an O was hardly searched. A hop may only cross the void that it's in, and leaving that can take several times as much, so the lowest doesn't show how mobile it is. Its hops were aimed at places between the film's atoms. Most leave its own site vacant, though an O may move in. Those by way of a second vacancy, which may be far lower, weren't searched. A hop's barrier is r²SCAN's highest saddle over the start, with no zero-point energy or correction for images. Where it has several, those within 0.1 eV of that one were tested too, and some lower ones, as where its prefactor is large. Its rate adds the waiting time over any of them that lengthens the wait by a quarter or more in some method. An untested one may still be the slowest. A rate is along that one way, and counts no time in any minimum but the start. A hop's end may fall further. A single hop may be undone, so these aren't the activation energies of diffusion. A hop is a site's lowest of its sort in r²SCAN, even where the defect would sooner ionise. A site has no value where none of that sort was converged, and may have none where its search suggests a lower one, so those that have one needn't be typical. Nor has it one in a method in which the hop is shallow, with a filled level at its start or a counted saddle over the conduction edge or within 0.3 eV of it. Of a site's hops that end with the same sort of bonds among anions, only the lowest counts, and none does where a lower way was left unjoined. At 14 sites of seven such defects in two compositions, r²SCAN's search was repeated with about twice the starts and paths. Two, of F and Cl in an O's place, found lower starts and hadn't ended. Of the others' 14 lowest barriers, eight stayed within 0.05 eV, and six fell, by 3 to 23%, so a lower hop is often missed. Converged again in cells four times as large, in r²SCAN at the lower cutoff, 13 barriers moved by 0.06 eV (root mean square; 4% of their mean), and one of them by about 20%. Another, which moves 26 atoms, didn't converge there. At the same structures, 94 r²SCAN barriers, none of them O₂'s, differed in VASP by 0.05 eV (root mean square; 4% of their mean), and the oxide ion's by 9%. Against the RPA at the same structures, 131 barriers of F, Cl, N₂ and the oxide ion differed by 8% in r²SCAN, 4% in HSE06, 5% in DD-PBE0 and 14% in HISS (root mean squares, over their mean of 1.3 eV). These defects' prefactors weren't tested, and nor was the harmonic approximation. We know of no measured barrier or rate that is surely this defect's, so these values are unchecked."], "members": [{"member": "cell 1, site 140 (In2Ga)", "note": "Its defect led to a lower form of the cell.", "r²SCAN": 1.97, "HSE06": 1.77, "DD-PBE0": 1.75, "HISS": 1.69, "HSE06, relaxed": 1.78}, {"member": "cell 1, site 165 (InGa2)", "r²SCAN": 0.52, "HSE06": 0.5, "DD-PBE0": 0.5, "HISS": 0.49, "HSE06, relaxed": 0.48}, {"member": "cell 4, site 120 (Ga3)", "note": "Its own metals are Ga2.", "r²SCAN": 0.77, "HSE06": 0.75, "DD-PBE0": 0.74, "HISS": 0.69, "HSE06, relaxed": 0.75}, {"member": "cell 4, site 93 (InGa3)", "note": "Its own metals are InGa2. Its defect led to a lower form of the cell.", "r²SCAN": 1.39, "HSE06": 1.39, "DD-PBE0": 1.39, "HISS": 1.36, "HSE06, relaxed": 1.38}, {"member": "cell 5, site 87 (In2Ga2)", "note": "Its own metals are In2Ga. It starts from a lower form than the first search's, into which it settled.", "r²SCAN": 0.55, "HSE06": 0.48, "DD-PBE0": 0.46, "HISS": 0.34, "HSE06, relaxed": 0.51}, {"member": "cell 6, site 160 (InGa3)", "note": "Its own metals are Ga3.", "r²SCAN": 2.3, "HSE06": 2.35, "DD-PBE0": 2.38, "HISS": 2.56, "HSE06, relaxed": 2.35}, {"member": "cell 6, site 92 (Ga2)", "note": "Its own metals are InGa2. It starts from a lower form than the first search's, into which it settled.", "r²SCAN": 1.02, "HSE06": 0.97, "DD-PBE0": 0.98, "HISS": 0.99, "HSE06, relaxed": 0.96}, {"member": "cell 7, site 105 (Ga3)", "note": "Its own metals are Ga.", "r²SCAN": 2.19, "HSE06": 2.23, "DD-PBE0": 2.27, "HISS": 2.4, "HSE06, relaxed": 2.23}, {"member": "cell 7, site 131 (InGa2)", "note": "Its own metals are InGa.", "r²SCAN": 1.68, "HSE06": 1.65, "DD-PBE0": 1.67, "HISS": 1.73, "HSE06, relaxed": 1.64}, {"member": "cell 8, site 115 (In2Ga)", "r²SCAN": 2.54, "HSE06": 2.66, "DD-PBE0": 2.68, "HISS": 2.84, "HSE06, relaxed": 2.66}, {"member": "cell 8, site 95 (In2Ga)", "note": "Its own metals are Ga.", "r²SCAN": 2.01, "HSE06": 2.0, "DD-PBE0": 2.03, "HISS": 2.1, "HSE06, relaxed": 1.99}], "agreement": {"margin": 0.05, "all methods": {"on_each_member's_sign": {"agree": 11, "disagree": 0}, "on_each_pair's_order": {"agree": 52, "disagree": 0, "too_close_to_tell": 3}}, "HSE06 against r²SCAN": {"on_each_member's_sign": {"agree": 11, "disagree": 0}, "on_each_pair's_order": {"agree": 53, "disagree": 0, "too_close_to_tell": 2}, "mean_difference": -0.0173, "mean_absolute_difference_as_percent_of_the_mean_size": 3.6, "mean_absolute_difference_in_changes_between_members_as_percent_of_their_mean_size": 10.1}, "DD-PBE0 against r²SCAN": {"on_each_member's_sign": {"agree": 11, "disagree": 0}, "on_each_pair's_order": {"agree": 53, "disagree": 0, "too_close_to_tell": 2}, "mean_difference": -0.00818, "mean_absolute_difference_as_percent_of_the_mean_size": 4.3, "mean_absolute_difference_in_changes_between_members_as_percent_of_their_mean_size": 12.4}, "HISS against r²SCAN": {"on_each_member's_sign": {"agree": 11, "disagree": 0}, "on_each_pair's_order": {"agree": 52, "disagree": 0, "too_close_to_tell": 3}, "mean_difference": 0.0227, "mean_absolute_difference_as_percent_of_the_mean_size": 9.3, "mean_absolute_difference_in_changes_between_members_as_percent_of_their_mean_size": 25.0}, "HSE06, relaxed against r²SCAN": {"on_each_member's_sign": {"agree": 11, "disagree": 0}, "on_each_pair's_order": {"agree": 53, "disagree": 0, "too_close_to_tell": 2}, "mean_difference": -0.0191, "mean_absolute_difference_as_percent_of_the_mean_size": 3.7, "mean_absolute_difference_in_changes_between_members_as_percent_of_their_mean_size": 9.7}}}, {"quantity": "the Fermi level at which the ion at charge +1 would take two electrons and part into a neutral vacancy and a distant ion, from the conduction edge, in eV", "methods_and_checks": ["Plane-wave PAW DFT in our DFT code, in periodic amorphous cells of about 72 metal atoms that a learned potential quenched and r²SCAN relaxed. r²SCAN found the structures, and the hybrids are single points there. DD-PBE0 has 1/ε∞ of exact exchange, and HISS is a double range-separated hybrid. Each site is an O that was chosen at random, apart from its cell's others. \"HSE06, relaxed\" is no single point, but has each structure converged again in HSE06. At each charge DFT relaxed starting structures about the site. Where a first round of those gave a form of the wanted sort, with an even number of electrons, a learned potential proposed more. The lowest form of that sort was taken, which needn't be the lowest in the cell. Where hops were searched, it then settled, step by step, into any lower minimum that it reaches with its charge kept, either over less than 0.2 eV or, if that minimum is no hop away, by a way no higher than its lowest hop. The film wasn't annealed about it. At +1 it's the ion F⁻ at the chosen O's site, or within 2.5 Å of it. At −1, r²SCAN searched for a form that traps two further electrons on metals, of which one lies within 4.2 Å of that site or of the ion. Where there is none, or the level (+1/−1) lies over the conduction edge, it's a shallow donor as far as this search shows, and any such trap is at most metastable. Its starts had the ion at or beside its site, so that form and level are for an ion that has had no time to diffuse away. Parting into a neutral vacancy and a distant ion is often lower, and is estimated apart, where both were calculated. That adds the vacancy's formation energy to that of the added ion that is its cell's lowest in r²SCAN, with no interaction or barrier. Charge 0 wasn't searched, since all three traps of one electron that we tested gave it to the band in a larger cell. A formation energy has the Fermi level at the same method's conduction edge, counts F from ½F₂ and O from ½O₂ at rest, and has Kumagai and Oba's correction for a charge's images. A level (q/q′) is the Fermi level at which those charges' lowest forms tie. Unless they say otherwise, levels are counted from the same method's conduction edge in the perfect cell, with its atoms at rest, so a positive one is in the band. The valence edge is that cell's highest filled level, and a level under it means that the holes would rather be in the band. Two charges' forms may lie at different places, and what is calculated from both then includes the energy of that move. A site that has no such form, as one that traps nothing, has no value. At 30 sites of ten such defects in three compositions, r²SCAN's search was repeated with up to twice the starts and other random shakes. Of their 55 forms, 51 kept their energy within 0.05 eV. The other four differed by 0.3 to 0.5 eV (20 to 35% of r²SCAN's mean gap), two each way, so a search can miss a lower form. The two that fell were among the five traps beside F or Cl, so the level (+1/−1) may well be too high, there by 0.15 eV. In cells four times as large, relaxed again in r²SCAN at the lower cutoff and with no new search, 55 formation energies moved by 0.13 eV, and 39 levels by 0.12 (root mean squares; both about 9% of that gap). Those of charged added O, of two holes and of two trapped electrons moved by up to 0.5. At the same structures, 16 r²SCAN levels differed in VASP by 0.04 eV, and 47 formation energies by 0.08 (root mean squares; 3 and 6% of that gap). From each method's conduction edge, 27 two-electron levels of added O, and of N, F or Cl in an O's place, lay on average 0.60 eV higher in r²SCAN than in the RPA with G₀W₀'s edge, and 0.42 higher in HSE06 (20 and 14% of G₀W₀'s gap). DD-PBE0's and HISS's differed from the RPA's by 2 and 4% of it (root mean squares). No energy or level of this defect in an amorphous film was compared with a measurement, so those and their trends with composition are unchecked. In crystals, the enthalpies of making ZnF₂ and GaF₃ from their metals' oxides and F₂, with O₂ given off, were compared with measured ones, at 298 K and with r²SCAN's harmonic modes. HSE06's were 2.5% off (0.05 eV for each F; a root mean square), within our bar of 0.2 eV, r²SCAN's and DD-PBE0's 3%, and HISS's 6%. In crystalline In₂O₃ and ZnO, r²SCAN's search found no form that traps further electrons. That agrees with measured films of In₂O₃ and (Mg,Zn)O, in which F is a shallow donor, though most of their F gives no carrier. HSE06's gap of amorphous InGaZnO₄ is 21% under measured ones, and DD-PBE0's and HISS's are 8 to 9% over."], "members": [{"member": "cell 1, site 165 (InGa2)", "r²SCAN": 0.63, "HSE06": 0.44, "DD-PBE0": 0.03, "HISS": 0.15, "HSE06, relaxed": 0.41}, {"member": "cell 2, site 164 (In2Ga)", "r²SCAN": 0.48, "HSE06": 0.29, "DD-PBE0": -0.12, "HISS": 0.01, "HSE06, relaxed": 0.26}, {"member": "cell 2, site 166 (Ga4)", "r²SCAN": 0.52, "HSE06": 0.36, "DD-PBE0": -0.06, "HISS": 0.05, "HSE06, relaxed": 0.33}, {"member": "cell 3, site 164 (InGa2)", "HSE06": 0.9, "DD-PBE0": 0.46, "HSE06, relaxed": 0.86}, {"member": "cell 3, site 99 (Ga3)", "r²SCAN": 0.84, "HSE06": 0.72, "DD-PBE0": 0.31, "HISS": 0.47, "HSE06, relaxed": 0.68}, {"member": "cell 4, site 120 (Ga3)", "note": "A form of it settled lower while its hops were searched.", "r²SCAN": 0.85, "HSE06": 0.68, "DD-PBE0": 0.26, "HISS": 0.38, "HSE06, relaxed": 0.64}, {"member": "cell 5, site 73 (In2Ga)", "note": "A form of it settled lower while its hops were searched.", "r²SCAN": 0.42, "HSE06": 0.15, "DD-PBE0": -0.29, "HISS": -0.23, "HSE06, relaxed": 0.12}, {"member": "cell 5, site 87 (In2Ga2)", "note": "A form of it settled lower while its hops were searched.", "r²SCAN": 0.84, "HSE06": 0.6, "DD-PBE0": 0.18, "HISS": 0.3, "HSE06, relaxed": 0.57}, {"member": "cell 6, site 160 (InGa3)", "r²SCAN": 0.68, "HSE06": 0.45, "DD-PBE0": 0.03, "HISS": 0.15, "HSE06, relaxed": 0.42}, {"member": "cell 6, site 92 (Ga2)", "note": "A form of it settled lower while its hops were searched.", "r²SCAN": 0.21, "HSE06": 0.01, "DD-PBE0": -0.41, "HISS": -0.31, "HSE06, relaxed": -0.03}, {"member": "cell 7, site 105 (Ga3)", "r²SCAN": 0.95, "HSE06": 0.76, "DD-PBE0": 0.34, "HISS": 0.47, "HSE06, relaxed": 0.73}, {"member": "cell 7, site 131 (InGa2)", "r²SCAN": 0.51, "HSE06": 0.34, "DD-PBE0": -0.09, "HISS": 0.04, "HSE06, relaxed": 0.29}, {"member": "cell 8, site 115 (In2Ga)", "r²SCAN": 0.41, "HSE06": 0.23, "DD-PBE0": -0.18, "HISS": 0.0, "HSE06, relaxed": 0.21}, {"member": "cell 8, site 95 (In2Ga)", "r²SCAN": 0.6, "HSE06": 0.42, "DD-PBE0": 0.0, "HISS": 0.12, "HSE06, relaxed": 0.39}]}, {"quantity": "the energy of filling the same site's vacancy from ½F₂, from charge 0 to +1, with electrons at the conduction edge, in eV", "methods_and_checks": ["Plane-wave PAW DFT in our DFT code, in periodic amorphous cells of about 72 metal atoms that a learned potential quenched and r²SCAN relaxed. r²SCAN found the structures, and the hybrids are single points there. DD-PBE0 has 1/ε∞ of exact exchange, and HISS is a double range-separated hybrid. Each site is an O that was chosen at random, apart from its cell's others. \"HSE06, relaxed\" is no single point, but has each structure converged again in HSE06. At each charge DFT relaxed starting structures about the site. Where a first round of those gave a form of the wanted sort, with an even number of electrons, a learned potential proposed more. The lowest form of that sort was taken, which needn't be the lowest in the cell. Where hops were searched, it then settled, step by step, into any lower minimum that it reaches with its charge kept, either over less than 0.2 eV or, if that minimum is no hop away, by a way no higher than its lowest hop. The film wasn't annealed about it. At +1 it's the ion F⁻ at the chosen O's site, or within 2.5 Å of it. At −1, r²SCAN searched for a form that traps two further electrons on metals, of which one lies within 4.2 Å of that site or of the ion. Where there is none, or the level (+1/−1) lies over the conduction edge, it's a shallow donor as far as this search shows, and any such trap is at most metastable. Its starts had the ion at or beside its site, so that form and level are for an ion that has had no time to diffuse away. Parting into a neutral vacancy and a distant ion is often lower, and is estimated apart, where both were calculated. That adds the vacancy's formation energy to that of the added ion that is its cell's lowest in r²SCAN, with no interaction or barrier. Charge 0 wasn't searched, since all three traps of one electron that we tested gave it to the band in a larger cell. A formation energy has the Fermi level at the same method's conduction edge, counts F from ½F₂ and O from ½O₂ at rest, and has Kumagai and Oba's correction for a charge's images. A level (q/q′) is the Fermi level at which those charges' lowest forms tie. Unless they say otherwise, levels are counted from the same method's conduction edge in the perfect cell, with its atoms at rest, so a positive one is in the band. The valence edge is that cell's highest filled level, and a level under it means that the holes would rather be in the band. Two charges' forms may lie at different places, and what is calculated from both then includes the energy of that move. A site that has no such form, as one that traps nothing, has no value. At 30 sites of ten such defects in three compositions, r²SCAN's search was repeated with up to twice the starts and other random shakes. Of their 55 forms, 51 kept their energy within 0.05 eV. The other four differed by 0.3 to 0.5 eV (20 to 35% of r²SCAN's mean gap), two each way, so a search can miss a lower form. The two that fell were among the five traps beside F or Cl, so the level (+1/−1) may well be too high, there by 0.15 eV. In cells four times as large, relaxed again in r²SCAN at the lower cutoff and with no new search, 55 formation energies moved by 0.13 eV, and 39 levels by 0.12 (root mean squares; both about 9% of that gap). Those of charged added O, of two holes and of two trapped electrons moved by up to 0.5. At the same structures, 16 r²SCAN levels differed in VASP by 0.04 eV, and 47 formation energies by 0.08 (root mean squares; 3 and 6% of that gap). From each method's conduction edge, 27 two-electron levels of added O, and of N, F or Cl in an O's place, lay on average 0.60 eV higher in r²SCAN than in the RPA with G₀W₀'s edge, and 0.42 higher in HSE06 (20 and 14% of G₀W₀'s gap). DD-PBE0's and HISS's differed from the RPA's by 2 and 4% of it (root mean squares). No energy or level of this defect in an amorphous film was compared with a measurement, so those and their trends with composition are unchecked. In crystals, the enthalpies of making ZnF₂ and GaF₃ from their metals' oxides and F₂, with O₂ given off, were compared with measured ones, at 298 K and with r²SCAN's harmonic modes. HSE06's were 2.5% off (0.05 eV for each F; a root mean square), within our bar of 0.2 eV, r²SCAN's and DD-PBE0's 3%, and HISS's 6%. In crystalline In₂O₃ and ZnO, r²SCAN's search found no form that traps further electrons. That agrees with measured films of In₂O₃ and (Mg,Zn)O, in which F is a shallow donor, though most of their F gives no carrier. HSE06's gap of amorphous InGaZnO₄ is 21% under measured ones, and DD-PBE0's and HISS's are 8 to 9% over."], "members": [{"member": "cell 1, site 165 (InGa2)", "r²SCAN": -4.87, "HSE06": -4.51, "DD-PBE0": -4.18, "HISS": -4.63, "HSE06, relaxed": -4.47}, {"member": "cell 2, site 164 (In2Ga)", "r²SCAN": -4.24, "HSE06": -3.85, "DD-PBE0": -3.52, "HISS": -3.97, "HSE06, relaxed": -3.81}, {"member": "cell 2, site 166 (Ga4)", "r²SCAN": -4.32, "HSE06": -3.98, "DD-PBE0": -3.65, "HISS": -4.07, "HSE06, relaxed": -3.94}, {"member": "cell 3, site 164 (InGa2)", "r²SCAN": -5.47, "HSE06": -5.0, "DD-PBE0": -4.63, "HISS": -4.96, "HSE06, relaxed": -4.96}, {"member": "cell 3, site 99 (Ga3)", "r²SCAN": -4.95, "HSE06": -4.64, "DD-PBE0": -4.32, "HISS": -4.81, "HSE06, relaxed": -4.59}, {"member": "cell 4, site 120 (Ga3)", "r²SCAN": -4.95, "HSE06": -4.48, "DD-PBE0": -4.12, "HISS": -4.54, "HSE06, relaxed": -4.44}, {"member": "cell 6, site 160 (InGa3)", "r²SCAN": -4.96, "HSE06": -4.53, "DD-PBE0": -4.19, "HISS": -4.6, "HSE06, relaxed": -4.5}, {"member": "cell 7, site 105 (Ga3)", "r²SCAN": -5.01, "HSE06": -4.54, "DD-PBE0": -4.17, "HISS": -4.53, "HSE06, relaxed": -4.49}, {"member": "cell 7, site 131 (InGa2)", "r²SCAN": -4.13, "HSE06": -3.68, "DD-PBE0": -3.31, "HISS": -3.67, "HSE06, relaxed": -3.63}, {"member": "cell 8, site 115 (In2Ga)", "r²SCAN": -4.32, "HSE06": -3.86, "DD-PBE0": -3.51, "HISS": -3.92, "HSE06, relaxed": -3.83}, {"member": "cell 8, site 95 (In2Ga)", "r²SCAN": -4.71, "HSE06": -4.24, "DD-PBE0": -3.86, "HISS": -4.17, "HSE06, relaxed": -4.2}], "agreement": {"margin": 0.05, "all methods": {"on_each_member's_sign": {"agree": 11, "disagree": 0}, "on_each_pair's_order": {"agree": 44, "disagree": 3, "too_close_to_tell": 8}}, "HSE06 against r²SCAN": {"on_each_member's_sign": {"agree": 11, "disagree": 0}, "on_each_pair's_order": {"agree": 45, "disagree": 1, "too_close_to_tell": 9}, "mean_difference": 0.42, "mean_absolute_difference_as_percent_of_the_mean_size": 8.9, "mean_absolute_difference_in_changes_between_members_as_percent_of_their_mean_size": 13.9}, "DD-PBE0 against r²SCAN": {"on_each_member's_sign": {"agree": 11, "disagree": 0}, "on_each_pair's_order": {"agree": 44, "disagree": 2, "too_close_to_tell": 9}, "mean_difference": 0.77, "mean_absolute_difference_as_percent_of_the_mean_size": 16.3, "mean_absolute_difference_in_changes_between_members_as_percent_of_their_mean_size": 18.9}, "HISS against r²SCAN": {"on_each_member's_sign": {"agree": 11, "disagree": 0}, "on_each_pair's_order": {"agree": 44, "disagree": 3, "too_close_to_tell": 8}, "mean_difference": 0.369, "mean_absolute_difference_as_percent_of_the_mean_size": 7.8, "mean_absolute_difference_in_changes_between_members_as_percent_of_their_mean_size": 31.8}, "HSE06, relaxed against r²SCAN": {"on_each_member's_sign": {"agree": 11, "disagree": 0}, "on_each_pair's_order": {"agree": 44, "disagree": 1, "too_close_to_tell": 10}, "mean_difference": 0.461, "mean_absolute_difference_as_percent_of_the_mean_size": 9.8, "mean_absolute_difference_in_changes_between_members_as_percent_of_their_mean_size": 14.0}}}, {"quantity": "the energy of filling the same site's vacancy from ½F₂, from charge +2 to +1, with electrons at the conduction edge, in eV", "methods_and_checks": ["Plane-wave PAW DFT in our DFT code, in periodic amorphous cells of about 72 metal atoms that a learned potential quenched and r²SCAN relaxed. r²SCAN found the structures, and the hybrids are single points there. DD-PBE0 has 1/ε∞ of exact exchange, and HISS is a double range-separated hybrid. Each site is an O that was chosen at random, apart from its cell's others. \"HSE06, relaxed\" is no single point, but has each structure converged again in HSE06. At each charge DFT relaxed starting structures about the site. Where a first round of those gave a form of the wanted sort, with an even number of electrons, a learned potential proposed more. The lowest form of that sort was taken, which needn't be the lowest in the cell. Where hops were searched, it then settled, step by step, into any lower minimum that it reaches with its charge kept, either over less than 0.2 eV or, if that minimum is no hop away, by a way no higher than its lowest hop. The film wasn't annealed about it. At +1 it's the ion F⁻ at the chosen O's site, or within 2.5 Å of it. At −1, r²SCAN searched for a form that traps two further electrons on metals, of which one lies within 4.2 Å of that site or of the ion. Where there is none, or the level (+1/−1) lies over the conduction edge, it's a shallow donor as far as this search shows, and any such trap is at most metastable. Its starts had the ion at or beside its site, so that form and level are for an ion that has had no time to diffuse away. Parting into a neutral vacancy and a distant ion is often lower, and is estimated apart, where both were calculated. That adds the vacancy's formation energy to that of the added ion that is its cell's lowest in r²SCAN, with no interaction or barrier. Charge 0 wasn't searched, since all three traps of one electron that we tested gave it to the band in a larger cell. A formation energy has the Fermi level at the same method's conduction edge, counts F from ½F₂ and O from ½O₂ at rest, and has Kumagai and Oba's correction for a charge's images. A level (q/q′) is the Fermi level at which those charges' lowest forms tie. Unless they say otherwise, levels are counted from the same method's conduction edge in the perfect cell, with its atoms at rest, so a positive one is in the band. The valence edge is that cell's highest filled level, and a level under it means that the holes would rather be in the band. Two charges' forms may lie at different places, and what is calculated from both then includes the energy of that move. A site that has no such form, as one that traps nothing, has no value. At 30 sites of ten such defects in three compositions, r²SCAN's search was repeated with up to twice the starts and other random shakes. Of their 55 forms, 51 kept their energy within 0.05 eV. The other four differed by 0.3 to 0.5 eV (20 to 35% of r²SCAN's mean gap), two each way, so a search can miss a lower form. The two that fell were among the five traps beside F or Cl, so the level (+1/−1) may well be too high, there by 0.15 eV. In cells four times as large, relaxed again in r²SCAN at the lower cutoff and with no new search, 55 formation energies moved by 0.13 eV, and 39 levels by 0.12 (root mean squares; both about 9% of that gap). Those of charged added O, of two holes and of two trapped electrons moved by up to 0.5. At the same structures, 16 r²SCAN levels differed in VASP by 0.04 eV, and 47 formation energies by 0.08 (root mean squares; 3 and 6% of that gap). From each method's conduction edge, 27 two-electron levels of added O, and of N, F or Cl in an O's place, lay on average 0.60 eV higher in r²SCAN than in the RPA with G₀W₀'s edge, and 0.42 higher in HSE06 (20 and 14% of G₀W₀'s gap). DD-PBE0's and HISS's differed from the RPA's by 2 and 4% of it (root mean squares). No energy or level of this defect in an amorphous film was compared with a measurement, so those and their trends with composition are unchecked. In crystals, the enthalpies of making ZnF₂ and GaF₃ from their metals' oxides and F₂, with O₂ given off, were compared with measured ones, at 298 K and with r²SCAN's harmonic modes. HSE06's were 2.5% off (0.05 eV for each F; a root mean square), within our bar of 0.2 eV, r²SCAN's and DD-PBE0's 3%, and HISS's 6%. In crystalline In₂O₃ and ZnO, r²SCAN's search found no form that traps further electrons. That agrees with measured films of In₂O₃ and (Mg,Zn)O, in which F is a shallow donor, though most of their F gives no carrier. HSE06's gap of amorphous InGaZnO₄ is 21% under measured ones, and DD-PBE0's and HISS's are 8 to 9% over."], "members": [{"member": "cell 1, site 165 (InGa2)", "r²SCAN": -3.26, "HSE06": -3.16, "DD-PBE0": -3.64, "HISS": -3.73, "HSE06, relaxed": -3.16}, {"member": "cell 2, site 164 (In2Ga)", "r²SCAN": -5.3, "HSE06": -5.31, "DD-PBE0": -5.81, "HISS": -6.06, "HSE06, relaxed": -5.33}, {"member": "cell 2, site 166 (Ga4)", "r²SCAN": -4.37, "HSE06": -4.28, "DD-PBE0": -4.78, "HISS": -4.88, "HSE06, relaxed": -4.3}, {"member": "cell 3, site 164 (InGa2)", "r²SCAN": -3.88, "HSE06": -3.81, "DD-PBE0": -4.28, "HISS": -4.42, "HSE06, relaxed": -3.83}, {"member": "cell 3, site 99 (Ga3)", "r²SCAN": -4.77, "HSE06": -4.77, "DD-PBE0": -5.27, "HISS": -5.47, "HSE06, relaxed": -4.81}, {"member": "cell 4, site 120 (Ga3)", "r²SCAN": -4.33, "HSE06": -4.2, "DD-PBE0": -4.68, "HISS": -4.85, "HSE06, relaxed": -4.2}, {"member": "cell 6, site 160 (InGa3)", "r²SCAN": -4.52, "HSE06": -4.54, "DD-PBE0": -5.07, "HISS": -5.4, "HSE06, relaxed": -4.56}, {"member": "cell 7, site 105 (Ga3)", "r²SCAN": -4.34, "HSE06": -4.22, "DD-PBE0": -4.7, "HISS": -4.84, "HSE06, relaxed": -4.23}, {"member": "cell 7, site 131 (InGa2)", "r²SCAN": -4.71, "HSE06": -4.72, "DD-PBE0": -5.25, "HISS": -5.55, "HSE06, relaxed": -4.74}, {"member": "cell 8, site 115 (In2Ga)", "r²SCAN": -5.49, "HSE06": -5.45, "DD-PBE0": -5.93, "HISS": -6.09, "HSE06, relaxed": -5.49}, {"member": "cell 8, site 95 (In2Ga)", "r²SCAN": -4.91, "HSE06": -4.88, "DD-PBE0": -5.36, "HISS": -5.49, "HSE06, relaxed": -4.92}], "agreement": {"margin": 0.05, "all methods": {"on_each_member's_sign": {"agree": 11, "disagree": 0}, "on_each_pair's_order": {"agree": 48, "disagree": 2, "too_close_to_tell": 5}}, "HSE06 against r²SCAN": {"on_each_member's_sign": {"agree": 11, "disagree": 0}, "on_each_pair's_order": {"agree": 51, "disagree": 0, "too_close_to_tell": 4}, "mean_difference": 0.0491, "mean_absolute_difference_as_percent_of_the_mean_size": 1.2, "mean_absolute_difference_in_changes_between_members_as_percent_of_their_mean_size": 9.2}, "DD-PBE0 against r²SCAN": {"on_each_member's_sign": {"agree": 11, "disagree": 0}, "on_each_pair's_order": {"agree": 51, "disagree": 0, "too_close_to_tell": 4}, "mean_difference": -0.445, "mean_absolute_difference_as_percent_of_the_mean_size": 9.8, "mean_absolute_difference_in_changes_between_members_as_percent_of_their_mean_size": 11.9}, "HISS against r²SCAN": {"on_each_member's_sign": {"agree": 11, "disagree": 0}, "on_each_pair's_order": {"agree": 48, "disagree": 2, "too_close_to_tell": 5}, "mean_difference": -0.627, "mean_absolute_difference_as_percent_of_the_mean_size": 13.8, "mean_absolute_difference_in_changes_between_members_as_percent_of_their_mean_size": 23.2}, "HSE06, relaxed against r²SCAN": {"on_each_member's_sign": {"agree": 11, "disagree": 0}, "on_each_pair's_order": {"agree": 52, "disagree": 0, "too_close_to_tell": 3}, "mean_difference": 0.0282, "mean_absolute_difference_as_percent_of_the_mean_size": 1.2, "mean_absolute_difference_in_changes_between_members_as_percent_of_their_mean_size": 10.6}}}, {"quantity": "the barrier of the lowest hop found at charge +1 (F shifts within its site), in eV", "methods_and_checks": ["Plane-wave PAW DFT in our DFT code, in periodic amorphous cells of about 72 metal atoms that a learned potential quenched and r²SCAN relaxed. r²SCAN found the structures, and the hybrids are single points there. DD-PBE0 has 1/ε∞ of exact exchange, and HISS is a double range-separated hybrid. Each site is an O that was chosen at random, apart from its cell's others. \"HSE06, relaxed\" is no single point, but has each structure converged again in HSE06. At each charge DFT relaxed starting structures about the site. Where a first round of those gave a form of the wanted sort, with an even number of electrons, a learned potential proposed more. The lowest form of that sort was taken, which needn't be the lowest in the cell. Where hops were searched, it then settled, step by step, into any lower minimum that it reaches with its charge kept, either over less than 0.2 eV or, if that minimum is no hop away, by a way no higher than its lowest hop. The film wasn't annealed about it. At +1 it's the ion F⁻ at the chosen O's site, or within 2.5 Å of it. At −1, r²SCAN searched for a form that traps two further electrons on metals, of which one lies within 4.2 Å of that site or of the ion. Where there is none, or the level (+1/−1) lies over the conduction edge, it's a shallow donor as far as this search shows, and any such trap is at most metastable. Its starts had the ion at or beside its site, so that form and level are for an ion that has had no time to diffuse away. Parting into a neutral vacancy and a distant ion is often lower, and is estimated apart, where both were calculated. That adds the vacancy's formation energy to that of the added ion that is its cell's lowest in r²SCAN, with no interaction or barrier. Charge 0 wasn't searched, since all three traps of one electron that we tested gave it to the band in a larger cell. A hop moves the defect by over 1.5 Å, or changes which anions are bonded to each other. It keeps its charge all the way, and in r²SCAN has a barrier back of at least 0.15 eV. Ways on which the charge leaves for a band weren't aimed at, and don't count. A move of under 2.5 Å counts only if the ion both loses a metal and gains one. Changing places with an O was hardly searched. A hop may only cross the void that it's in, and leaving that can take several times as much, so the lowest doesn't show how mobile it is. Its hops were aimed at places between the film's atoms. Most leave its own site vacant, though an O may move in. Those by way of a second vacancy, which may be far lower, weren't searched. A hop's barrier is r²SCAN's highest saddle over the start, with no zero-point energy or correction for images. Where it has several, those within 0.1 eV of that one were tested too, and some lower ones, as where its prefactor is large. Its rate adds the waiting time over any of them that lengthens the wait by a quarter or more in some method. An untested one may still be the slowest. A rate is along that one way, and counts no time in any minimum but the start. A hop's end may fall further. A single hop may be undone, so these aren't the activation energies of diffusion. A hop is a site's lowest of its sort in r²SCAN, even where the defect would sooner ionise. A site has no value where none of that sort was converged, and may have none where its search suggests a lower one, so those that have one needn't be typical. Nor has it one in a method in which the hop is shallow, with a filled level at its start or a counted saddle over the conduction edge or within 0.3 eV of it. Of a site's hops that end with the same sort of bonds among anions, only the lowest counts, and none does where a lower way was left unjoined. At 14 sites of seven such defects in two compositions, r²SCAN's search was repeated with about twice the starts and paths. Two, of F and Cl in an O's place, found lower starts and hadn't ended. Of the others' 14 lowest barriers, eight stayed within 0.05 eV, and six fell, by 3 to 23%, so a lower hop is often missed. Converged again in cells four times as large, in r²SCAN at the lower cutoff, 13 barriers moved by 0.06 eV (root mean square; 4% of their mean), and one of them by about 20%. Another, which moves 26 atoms, didn't converge there. At the same structures, 94 r²SCAN barriers, none of them O₂'s, differed in VASP by 0.05 eV (root mean square; 4% of their mean), and the oxide ion's by 9%. Against the RPA at the same structures, 131 barriers of F, Cl, N₂ and the oxide ion differed by 8% in r²SCAN, 4% in HSE06, 5% in DD-PBE0 and 14% in HISS (root mean squares, over their mean of 1.3 eV). These defects' prefactors weren't tested, and nor was the harmonic approximation. We know of no measured barrier or rate that is surely this defect's, so these values are unchecked."], "members": [{"member": "cell 2, site 164 (In2Ga)", "note": "Its own metals are InGa.", "r²SCAN": 0.97, "HSE06": 1.01, "DD-PBE0": 0.98, "HISS": 0.94, "HSE06, relaxed": 0.96}, {"member": "cell 3, site 99 (Ga3)", "note": "Its own metals are Ga2.", "r²SCAN": 0.78, "HSE06": 0.84, "DD-PBE0": 0.87, "HISS": 0.97, "HSE06, relaxed": 0.84}, {"member": "cell 5, site 73 (In2Ga)", "note": "Its own metals are Ga2. It starts from a lower form than the first search's, into which it settled.", "r²SCAN": 0.7, "HSE06": 0.66, "DD-PBE0": 0.66, "HISS": 0.64, "HSE06, relaxed": 0.65}], "agreement": {"margin": 0.05, "all methods": {"on_each_member's_sign": {"agree": 3, "disagree": 0}, "on_each_pair's_order": {"agree": 2, "disagree": 0, "too_close_to_tell": 1}}, "HSE06 against r²SCAN": {"on_each_member's_sign": {"agree": 3, "disagree": 0}, "on_each_pair's_order": {"agree": 3, "disagree": 0}, "mean_difference": 0.02, "mean_absolute_difference_as_percent_of_the_mean_size": 5.7, "mean_absolute_difference_in_changes_between_members_as_percent_of_their_mean_size": 37.0}, "DD-PBE0 against r²SCAN": {"on_each_member's_sign": {"agree": 3, "disagree": 0}, "on_each_pair's_order": {"agree": 3, "disagree": 0}, "mean_difference": 0.02, "mean_absolute_difference_as_percent_of_the_mean_size": 5.7, "mean_absolute_difference_in_changes_between_members_as_percent_of_their_mean_size": 48.1}, "HISS against r²SCAN": {"on_each_member's_sign": {"agree": 3, "disagree": 0}, "on_each_pair's_order": {"agree": 2, "disagree": 0, "too_close_to_tell": 1}, "mean_difference": 0.0333, "mean_absolute_difference_as_percent_of_the_mean_size": 11.4, "mean_absolute_difference_in_changes_between_members_as_percent_of_their_mean_size": 92.6}, "HSE06, relaxed against r²SCAN": {"on_each_member's_sign": {"agree": 3, "disagree": 0}, "on_each_pair's_order": {"agree": 3, "disagree": 0}, "mean_difference": 0.0, "mean_absolute_difference_as_percent_of_the_mean_size": 4.9, "mean_absolute_difference_in_changes_between_members_as_percent_of_their_mean_size": 40.7}}}]}